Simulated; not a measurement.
{"formula": "Fe5O8", "space_group": "C2/m", "property": "effective masses", "method": {"name": "r²SCAN+U without spin–orbit coupling or phonons, as the bare bands' conductivity masses, averaged over each edge's carriers at 300 K", "program": "The DFT code and BoltzTraP2 26.3.1", "known_error": "We have no test on magnets, whose masses depend strongly on the functional and the U."}, "notes": ["A carrier's mass is the harmonic mean over directions.", "The distance to the next band is the least at one k-point, among the states within 0.1 eV of the edge.", "A density-of-states mass is that of one band with both spins which would hold as many carriers.", "The moments are held in their order, which a real crystal may have lost at 300 K. Another order, even of nearly the same energy, can halve or double a heavy mass.", "Values are capped at 50 mₑ. A heavier mass is only rough, and the interpolation's noise can make it far too light.", "These masses can depend strongly on the U, and with the same U two codes differed by a quarter in one of our tests. Real carriers in such a crystal may hop as small polarons, which are left out.", "Coordinates of k are in the reciprocal axes of the conventional cell.", "The remaining notes are on the crystal's structure and ground state.", "In our tests on oxides, the gap in r²SCAN with a U missed measured ones by 0.5 eV on average, and was about as often too wide as too narrow.", "r²SCAN+U can choose the wrong magnetic order, or give one to a crystal that really has none."], "caution": "Some of these results are doubtful; see the notes after them.", "structure": {"cell": {"a": 9.654, "b": 5.815, "c": 5.033, "beta": 96.66}, "sites": [["Fe", "2a", 0, 0, 0], ["Fe", "4h", 0, 0.2582, 0.5], ["Fe", "4i", 0.2924, 0, 0.9339], ["O", "4i", 0.0996, 0, 0.3271], ["O", "4i", 0.3918, 0, 0.6438], ["O", "8j", 0.1285, 0.2293, 0.8576]], "relaxed_in": "r²SCAN+U (U = 2.5 eV on Fe)", "starting_structure": "a guess, made by putting other elements into another crystal's structure, and relaxing or resizing it with learned potentials"}, "values": {"electron_mass_mₑ": 2.3, "electron_masses_by_direction_mₑ": {"at 3° from c": 1.6, "at 3° from the normal to the bc plane": 2.5, "along b": 3.2}, "electron_density_of_states_mass_mₑ": 1.3, "effective_density_of_conduction_states_at_300_K_per_cm3": 3.9e+19, "conduction_bottom_at": "zone-boundary point k = (0, 0, 0.5)", "distance_to_the_next_conduction_band_of_its_spin_eV": 1.51, "distance_to_the_conduction_bottom_of_the_other_spin_eV": 1.06, "hole_mass_mₑ": 1.7, "hole_masses_by_direction_mₑ": {"along b": 0.7, "along c": 3.5, "normal to the bc plane": "over 50"}, "hole_density_of_states_mass_mₑ": 3.5, "effective_density_of_valence_states_at_300_K_per_cm3": 1.6e+20, "valence_top_at": "Γ", "distance_to_the_next_valence_band_of_its_spin_eV": 0.28, "distance_to_the_valence_top_of_the_other_spin_eV": 0.32}, "ground_state": {"method": "r²SCAN+U", "program": "dft", "energy_above_hull_meV_per_atom": 83, "magnetic_order": "ferrimagnetic"}, "notes_on_the_results": {"notes": ["Holes, whose edge lies at Γ: 0.70 mₑ along b, 3.47 along c and 110 normal to the bc plane, with a harmonic mean of 1.73. Their density-of-states mass, that of one band with both spins which would hold as many carriers as all their valleys do, is 3.49 mₑ. At the edge's own wavevector, the next band of its spin lies 0.62 eV lower. Among the states within 0.1 eV of the edge, that vertical distance falls to about 0.28 eV. The other spin's edge lies about 0.32 eV lower.", "HSE06 puts the valence top at zone-boundary point k = (1, 0, 0), so the holes' masses may differ from these.", "The gap of these bands, 0.41 eV, is well under HSE06's, 1.54, but HSE06 can overstate the gaps of such compounds, so either may be the nearer.", "The real crystal may be a metal, without these band edges.", "The remaining notes are on the crystal's structure and ground state.", "The crystal's relaxation moved far from the starting structure.", "Another structure of this formula, one from the Materials Project in space group P4_332, lies 8 meV per atom below the crystal."]}, "run_times": {"this_property": ["r²SCAN+U single point with band energies, 6 runs (13 atoms, 288 k-points, spin-polarised): from 10 s (bands at 1 k-point) to 30 s (bands at 320 k-points) on 16 vCPUs, summing to 2.0 min.", "BoltzTraP2, band interpolation and Boltzmann transport (13 atoms, 4 bands, 630 irreducible k-points): 9 s on 4 vCPUs (AMD EPYC).", "Together these used 32 vCPU-minutes."]}}